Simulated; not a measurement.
{"formula": "SrGeN2", "space_group": "C2/c", "property": "effective masses", "method": {"name": "r²SCAN without spin–orbit coupling or phonons, as the bare bands' conductivity masses, averaged over each edge's carriers at 300 K", "program": "The DFT code and BoltzTraP2 26.3.1", "known_error": "We have no test on bands as narrow as its holes', whose masses depend strongly on the functional, and whose real carriers often hop as small polarons, while in our tests the electrons' masses of 12 semiconductors were 8% off HSE06's."}, "notes": ["A carrier's mass is the harmonic mean over directions.", "The distance to the next band is the least at one k-point, among the states within 0.1 eV of the edge.", "Coordinates of k are in the reciprocal axes of the conventional cell.", "The remaining notes are on the crystal's structure and ground state.", "The gap in r²SCAN is typically 20 to 30% too narrow, by our tests."], "caution": "The crystal's structure or ground state is in some doubt; see the notes after the results.", "values": {"electron_mass_mₑ": 0.52, "electron_masses_by_direction_mₑ": {"at 4° from the normal to the ab plane": 0.89, "across that direction": 0.43}, "electron_density_of_states_mass_mₑ": 0.54, "effective_density_of_conduction_states_at_300_K_per_cm3": 9.9e+18, "conduction_bottom_at": "Γ", "distance_to_the_next_conduction_band_eV": 0.29, "hole_mass_mₑ": 3.3, "hole_masses_by_direction_mₑ": {"along b": 2.4, "at 2° from a": 2.5, "at 2° from the normal to the ab plane": 10}, "hole_density_of_states_mass_mₑ": 9.4, "effective_density_of_valence_states_at_300_K_per_cm3": 7.3e+20, "valence_top_at": "near k = (0.33, 0.33, 0)", "distance_to_the_next_valence_band_eV": 0.0}, "structure": {"cell": {"a": 8.771, "b": 8.771, "c": 11.951, "beta": 100.59}, "sites": [["Sr", "8f", 0.0338, 0.1877, 0.3852], ["Sr", "8f", 0.2149, 0.4383, 0.1084], ["Ge", "8f", 0.1009, 0.1883, 0.6584], ["Ge", "8f", 0.1466, 0.4359, 0.8416], ["N", "4e", 0, 0.4404, 0.25], ["N", "4e", 0, 0.9353, 0.25], ["N", "8f", 0.0458, 0.3121, 0.9361], ["N", "8f", 0.2046, 0.0627, 0.5689], ["N", "8f", 0.2476, 0.3119, 0.7504]], "relaxed_in": "r²SCAN", "starting_structure": "a calculated one from the Alexandria database"}, "ground_state": {"method": "r²SCAN", "program": "dft", "energy_above_hull_meV_per_atom": 0, "magnetic_order": "none"}, "notes_on_the_results": {"notes": ["The remaining notes are on the crystal's structure and ground state.", "Learned potentials relaxed some other structures of this formula and put them higher, and DFT didn't calculate them, so one may still be lower."]}, "run_times": {"this_property": ["r²SCAN single point with band energies, 6 runs (32 atoms, 24 k-points): from 18 s (bands at 60 k-points) to 2.0 min (bands at 320 k-points) on 16 vCPUs, summing to 6.4 min.", "r²SCAN single point with band energies (32 atoms, 24 k-points, bands at 1 k-point): 18 s on 4 vCPUs (AMD EPYC).", "BoltzTraP2, band interpolation and Boltzmann transport (32 atoms, 13 bands, 589 irreducible k-points): 21 s on 4 vCPUs (AMD EPYC).", "Together these used 1.7 vCPU-hours."]}}